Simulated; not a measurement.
{"formula": "VF3·2H2O", "space_group": "P2_1/c", "property": "Bader charges", "method": {"name": "r²SCAN+U+rVV10 (U = 1 eV on V), with Bader's analysis of the density", "program": "our DFT code", "known_error": "In our tests on over 100 crystals, our DFT code's and VASP's mean charges of an element differed by 0.01 e in the median, and by about 0.3 e at most, in perchlorates, where our DFT code's match a calculation with all the electrons."}, "notes": ["A Bader charge is not an oxidation state: in a salt it's usually smaller, and in an alloy it also counts how the atoms share the space.", "Our own script averages the atoms' charges, and gives any maximum of the density on a bond between two like atoms of a non-metal or metalloid to those atoms.", "The remaining notes are on the crystal's structure and ground state.", "In our tests on five chlorides and bromides, the gap in r²SCAN with a U was up to 1.5 eV too narrow. We have tested no fluoride, whose gap may be several eV too narrow.", "r²SCAN+U+rVV10 can choose the wrong magnetic order, or give one to a crystal that really has none."], "values": {"mean_charges_e": {"V": 2.12, "O": -1.26, "H": 0.66, "F": -0.75}, "mean_basin_volumes_Å3": {"V": 7.8, "O": 16.3, "H": 1.5, "F": 14.6}}, "structure": {"cell": {"a": 5.398, "b": 9.81, "c": 7.161, "beta": 107.98}, "sites": [["V", "2a", 0, 0, 0], ["V", "2d", 0.5, 0, 0.5], ["O", "4e", 0.1265, 0.1634, 0.875], ["O", "4e", 0.2464, 0.6293, 0.0699], ["H", "4e", 0.2238, 0.148, 0.7812], ["H", "4e", 0.2265, 0.2318, 0.9684], ["H", "4e", 0.2464, 0.7241, 0.0246], ["H", "4e", 0.2485, 0.6326, 0.2075], ["F", "4e", 0.244, 0.6183, 0.4401], ["F", "4e", 0.2445, 0.0478, 0.2512], ["F", "4e", 0.3854, 0.1483, 0.6231]], "relaxed_in": "r²SCAN+U+rVV10 (U = 1 eV on V)", "starting_structure": "a measured one from the Crystallography Open Database"}, "ground_state": {"method": "r²SCAN+U+rVV10", "program": "our DFT code", "energy_above_hull_meV_per_atom": 0, "magnetic_order": "antiferromagnetic"}, "notes_on_the_results": {"notes": ["The remaining notes are on the crystal's structure and ground state.", "Its volume ends 5% smaller than in the measured structure from which it began. The calculation leaves out thermal and zero-point expansion."]}, "run_times": {"this_property": ["Our DFT code, r²SCAN+U+rVV10 single point with Bader charges (40 atoms, 108 k-points, spin-polarised): 1.9 min on 16 vCPUs (AMD EPYC)."]}}